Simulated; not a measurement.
{"formula": "CeSbOS2", "space_group": "P2_1/m", "property": "magnetic ground state among collinear orders", "method": {"name": "r²SCAN+rVV10", "program": "dft", "known_error": "On compounds of Ce, Yb and the actinides in our tests, it told rightly whether a magnet has a net moment or is an antiferromagnet in 29 of 41, and gave moments to 30 of 43 that have no magnetic order. Its competing phases and elements may have used any of our builds. Put on one zero, their energies agreed within 0.13 meV per atom in nine of ten, but about one magnetic run in fifty ended in another state."}, "notes": ["The moments are spins alone, and a site's is that within a sphere whose radius is about 0.4 of its atom's shortest bond.", "The values with spin–orbit coupling rest on a further run, with no atom moved and the spins started along c. All the others leave it out. A small change in Ce's spin doesn't show that the coupling matters little.", "The polarisation is averaged over about 0.1 eV.", "r²SCAN leaves the 4f electron of trivalent Ce at the Fermi level, which can make an insulator a metal. A partly filled 4f shell has several states in r²SCAN, and a calculation can end in one that is up to 0.1 eV per atom above the lowest.", "r²SCAN+rVV10 can give a metal moments that are too large, or that the real one lacks, and can choose the wrong order.", "The moment on Ce is the spin alone, without the orbital moment, which opposes the spin and is usually larger."], "caution": "Some of these results are doubtful; see the notes after them.", "values": {"magnetic_order": "ferromagnetic", "kind_of_order_is_decided_in_this_method": false, "net_moment_μB_per_formula_unit": 0.81, "magnetisation_T": 0.092, "site_moments_μB": {"Ce": 0.76}, "spin_polarisation_at_fermi_level_percent": 88, "with_spin_orbit": {"sizes_of_spin_moments_μB": {"Ce": 0.74}, "net_spin_moment_μB_per_formula_unit": 0.78}, "without_it_on_the_same_k_points": {"sizes_of_spin_moments_μB": {"Ce": 0.75}, "net_spin_moment_μB_per_formula_unit": 0.8}, "list_of_orders_from_another_structure_or_filling": [{"order": "spins opposed in half of the Ce–Ce pairs at 3.76 Å, all at 5.57 Å and half at 11.10 Å", "energy_meV_per_magnetic_atom": -124}, {"order": "spins opposed in 1/4 of the Ce–Ce pairs at 3.76 Å, half at 5.57 Å and 3/4 at 11.10 Å", "energy_meV_per_magnetic_atom": -119}, {"order": "spins opposed in half of the Ce–Ce pairs at 3.76 Å, none at 5.57 Å and half at 11.10 Å", "energy_meV_per_magnetic_atom": -51}, {"order": "spins opposed in none of the Ce–Ce pairs at 3.76 Å, none at 5.57 Å and all at 11.10 Å", "energy_meV_per_magnetic_atom": -1.1}, {"order": "parallel spins", "energy_meV_per_magnetic_atom": 0}, {"order": "spins opposed in all of the Ce–Ce pairs at 3.76 Å, none at 5.57 Å and none at 11.10 Å", "energy_meV_per_magnetic_atom": 9.7}]}, "structure": {"cell": {"a": 3.996, "b": 4.022, "c": 12.849, "beta": 96.7}, "sites": [["Ce", "2e", 0.2114, 0.25, 0.4029], ["Sb", "2e", 0.3085, 0.25, 0.8827], ["O", "2e", 0.7489, 0.25, 0.5005], ["S", "2e", 0.0917, 0.25, 0.1306], ["S", "2e", 0.3254, 0.25, 0.6948]], "relaxed_in": "r²SCAN+rVV10", "starting_structure": "a calculated one, made by putting other elements into a structure from the Materials Project or the Crystallography Open Database and relaxing it with the learned potential PET-OMat"}, "ground_state": {"method": "r²SCAN+rVV10", "program": "dft", "energy_above_hull_meV_per_atom": 0}, "notes_on_the_results": {"notes": ["By their coarse meshes of k-points, the list's energies can be several meV off.", "The crystal's relaxation began in space group P4/nmm with 10 atoms in the primitive cell, and didn't keep that symmetry.", "The magnetic order is undecided, since the lowest states are too close to rank with confidence. One of them has opposed spins and no net moment, and the values are for another.", "This is the lowest state found from 12 collinear starts. The list's distances and energies, per Ce, are from rougher runs with fewer k-points, on the structure to which parallel spins first relaxed. With the two compared states relaxed and with the full k-points, the best other state lies 2.9 meV per Ce higher. The list leaves out further states, from +10.0 up.", "Parallel spins gain 231 meV per Ce on leaving the crystal's symmetry, under which the electrons share a degenerate level's orbitals equally. That comes from filling some of those orbitals rather than others, together with the distortion, and mostly from the filling if the atoms hardly move.", "Spin–orbit coupling, which the search of orders leaves out, splits an f shell's levels by itself, so the real crystal may gain nothing by distorting.", "The list is from before parallel spins gained 231 meV per Ce, so its differences hold much of that gain, and aren't couplings of the spins."]}}